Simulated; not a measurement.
{"formula": "CaIr4Zn8", "space_group": "I4/mmm", "property": "optical response and colour of a metal", "method": {"name": "r²SCAN", "program": "dft", "known_error": "In our tests on 21 metals, its reflectance near 633 nm missed the measured one by 4 percentage points in the median, but by 19 to 28 in copper, TiN and AuAl₂, and in an earlier test by 38 in VN."}, "notes": ["The spectrum is that of independent particles, without local fields or spin–orbit coupling. The free electrons' damping isn't calculated, but taken as 0.1 eV. The transitions between bands are smeared by 0.1 eV, and their lifetimes, which would smooth peaks and dips, are left out.", "A reflectance is a flat surface's at normal incidence, and the colour is that of its mirror reflection in daylight. They and ε are means over polarisations. The film is free-standing and has that mean ε, and the sunlight is AM1.5G. The sphere is far smaller than the wavelength, and a value for a range is a mean over photon energy. The dip is the lowest clear local minimum from 390 to 750 nm, and its place is only rough.", "The lowest plasmon is taken as the first energy at which ε₁ rises through zero with an ε₂ under 2, or under 5 if that zero is sharp. The strongest peak of energy loss can lie far higher. Over 8 eV ε₁ often grazes zero, so the plasmon can be many eV wide, and another zero could have counted. Its energy hasn't been tested against measurement."], "values": {"unscreened_plasma_energy_of_free_electrons_eV": 5.78, "least_unscreened_plasma_energy_over_polarisations_eV": 4.69, "polarisation_of_plasmon_and_onset": "across c", "lowest_plasmon_eV": 14.05, "interband_onset_eV": null, "reflectance_percent": {"450 nm": 36, "550 nm": 43, "633 nm": 53, "650 nm": 55}, "permittivity_at_633_nm": {"ε1": -3.9, "ε2": 7.7}, "dip_in_reflectance": {"wavelength_nm": 400, "reflectance_percent": 34}, "interband_ε2": {"0.5 eV": 49, "0.75 eV": 26, "1 eV": 16, "1.25 eV": 13, "1.5 eV": 9.1, "2 eV": 7.3, "3 eV": 7.8, "5 eV": 7.6}, "plasmonic_quality_−ε1/ε2_at_633_nm": 0.51, "colour_CIELAB": {"L*": 72, "a*": 5, "b*": 10, "C*": 11}, "sunlight_absorbed_by_an_opaque_piece_percent": 38, "daylight_through_a_10_nm_film_percent": 48, "width_of_hyperbolic_range_eV": 0.0, "absorption_of_a_small_sphere_in_water_um2_per_um3": {"400 to 700 nm": 26, "700 to 1350 nm": 6.5}, "mean_interband_ε2_from_800_to_2500_nm": 20}, "structure": {"cell": {"a": 8.547, "c": 5.575}, "sites": [["Ca", "2a", 0, 0, 0], ["Ir", "8f", 0.25, 0.25, 0.25], ["Zn", "8i", 0.3262, 0, 0], ["Zn", "8j", 0.2671, 0.5, 0]], "relaxed_in": "r²SCAN", "starting_structure": "a calculated one from the Alexandria database"}, "ground_state": {"method": "r²SCAN", "program": "dft", "energy_above_hull_meV_per_atom": 0, "magnetic_order": "none"}, "notes_on_the_results": {"notes": ["The free electrons' plasma energy is 5.78 eV (6.2 across c and 4.7 along c). The plasmon is given for light polarised across c, where the crystal conducts best. That polarisation's ε₁ first rises through zero at 2.72 eV, but with an ε₂ of 7.7 that is too damped to count as a plasmon. The lowest zero that is sharp, or has little loss, is the plasmon at 14.05 eV.", "Up to 8 eV, the mean ε₂ of the transitions between bands has local peaks of 10 at 3.4 eV and 9.3 at 4.6 eV. For light polarised across c, the ε₂ of the transitions between bands is already over 1 at 0.3 eV, the lowest energy that is looked at, so no onset is given. A clear window, in which it stays under 1 just above the plasmon, is looked for only where the plasmon lies under 5 eV.", "At 633 nm, by axis, ε is −6.0 + 7.5i across c and 0.29 + 8.1i along c. Depending on the polarisation, it reflects 60% across c and 38% along c, a contrast of 22 points.", "The absorption of a small sphere of it in water has no strong, clear peak between 0.5 and 5 eV, but rises to 58 μm² per μm³ by 5 eV. The sphere's plasmon needs ε₁ near −3.5 and a small ε₂.", "From 6.71 eV to 7.74 eV, ε₁ is negative for one polarisation and positive for another, and that is the widest of several such stretches. But to count as hyperbolic it has to be larger in size than ε₂ in both, and no such range is 0.05 eV wide. Within that stretch it comes nearest at 7.16 eV, where ε is 0.50 + 4.8i across c and −1.6 + 8.1i along c."]}, "run_times": {"this_property": ["r²SCAN single point with independent-particle optics (13 atoms, 320 k-points, 80-point k-mesh for the optics, 177 bands, k·p interpolation between the k-points): 1.8 min on 4 vCPUs (AMD EPYC)."]}}